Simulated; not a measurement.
{"step": "SiH2OCH(CH2N(CH3)2)(CH3)* → dmap* + SiH2*", "abbreviations": {"dmap": "1-dimethylamino-2-propoxide, C5H12NO"}, "face": "δ-Ni₂Si(100)", "about": "Part of a network of reactions for the thermal atomic layer deposition of Ni2Si on itself. The slab was cut from the crystal at rev-vdW-DF2's lattice (a = 5.016, b = 3.715, c = 7.040 Å), and is 6.9 Å thick, with its lowest 44% of atoms held and Ni outermost. In rev-vdW-DF2 it had the lowest surface energy, by only 1 to 3%, of 57 endings of 9 low-index faces that aren't polar, each in its smallest cell, at chemical potentials midway between those of the film's equilibria with its two neighbouring solids. In rev-vdW-DF2's tests of this slab with Cl, CO and an adatom, a finer k-mesh than the energies' moved an energy of adsorption by up to 0.007 eV (0.5%), a wider cell (where the site was the same) by 0.009 eV (0.7%), and more held layers by 0.07 eV (5.0%), where the percentages are of those energies' mean size. The film is taken to be this form of the crystal, though it may grow in another, or be amorphous.", "method": "Plane-wave PAW DFT in our DFT code. rev-vdW-DF2 made the structures and vibrations, from starts that learned potentials proposed, and r²SCAN+rVV10, optB88-vdW and RPBE are single points on those structures. optB88-vdW is close kin to rev-vdW-DF2, so their agreement shows little, and RPBE has no dispersion, so it binds large fragments too weakly. A star marks what is adsorbed. Each fragment is alone in its cell on a clean face, where a film that grows is crowded and rough. Energies are electronic, with no zero-point energy unless they say so. The slab is Ni48Si24, with its lowest 32 atoms held, in a cell of 1.05 nm² by 25 Å, with a dipole correction. Its k-mesh is 2×2 shifted for structures and 3×3 for energies, which are extrapolated from a Gaussian smearing of 0.2 eV. Each energy had a search for lower electronic states. rev-vdW-DF2's also tested for a magnet, and the other methods have spin only where it found one. Wavenumbers are with the slab held still, so by the reduced mass the stretch of a bond to one of its atoms is too low, by up to about half where that atom is much the lighter. Reactants and products are each at their lowest found, and apart, from runs that aren't among those timed here. Atoms count as bonded within 1.22 times the sum of their covalent radii plus 0.1 Å, and hollows of different stacking aren't told apart.", "search": "The learned potential PET-MAD began 18 scans and 40 guesses with the bonds half made, and refined the lowest, which it also tried at 24 other places. Another learned potential climbed from 32 copies of the lowest tops. DFT tried 3 of the lowest paths, and a lower one may exist. Moves between sites and conformers are taken to be faster than the step. One calculator jumped between all these structures, which is the likely cause of any warning on its trajectory's energy.", "known_errors": ["Against 15 barriers of small molecules on Ru, Rh, Ir and NiAl, derived from measurements (three are those of functionals that match molecular beams, one of them RPBE), the mean absolute error was 0.41 eV (46% of the mean size) in rev-vdW-DF2, 0.50 (55%) in r²SCAN+rVV10, 0.35 (39%) in optB88-vdW and 0.16 (18%) in RPBE. On average rev-vdW-DF2 put the 7 from the gas 0.56 eV (77%) too low, the 5 splittings on the surface 0.29 eV (31%) too low and the 3 recombinations 0.28 eV (22%) too high. In rev-vdW-DF2, 29 differences between them of over 0.2 eV (0.87 on average) were 58% off, and 86% had the right sign. So rev-vdW-DF2 missed our pass mark (0.2 eV and 25%, with differences under 50% off and 85% right in sign). RPBE met it. Trends between faces are barely tested. No measured case had a halogen, a precursor or a large ligand, or was on Mo or a silicide.", "A random 162 steps were searched again on PET-MAD alone, about three times as hard and from another seed. In rev-vdW-DF2 its top was over 0.1 eV lower (about 14% of a typical barrier) in 24, and that much higher in 11. Only 10 of the lower ones were converged saddles that lead to the products, and those were at most 0.5 eV lower.", "As a test of the program alone, VASP made r²SCAN+rVV10 single points on the same structures for 1099 steps of smaller fragments without spin. Its barriers differed from our DFT code's by a mean 0.004 eV (0.6% of their mean size), and by at most 0.03."], "outcome": "The top is a saddle that was converged on DFT's forces, with a negative curvature along its mode. DFT relaxations from its two sides gave the structures before and after it. Those could stop at 0.05 eV/Å, so either may be a shelf and no true minimum.", "top_above_the_reactants_eV": {"rev-vdW-DF2": 1.12, "r²SCAN+rVV10": 1.15, "optB88-vdW": 1.2, "RPBE": 1.27, "range": "0.15 eV, 13% of their mean size (0.08 eV without RPBE)"}, "reaction_energy_eV": {"rev-vdW-DF2": 0.43, "r²SCAN+rVV10": 0.36, "optB88-vdW": 0.53, "RPBE": 0.53, "range": "0.17 eV, 37% of their mean size (0.17 eV without RPBE)", "signs": "agree"}, "rates": {"about": "By transition-state theory, at kT/h over the highest in free energy of the top and the two sides, with no tunnelling, diffusion or count of equivalent paths. Where two fragments meet, a constant is per site, and is to be multiplied by both coverages. The adsorbate's atoms vibrate harmonically on a rigid slab, with imaginary modes and those under 50 cm⁻¹ raised to that, which understates the entropy of what is loosely bound.", "°C": [200, 300, 400], "forward": {"rev-vdW-DF2_zero_point_change_to_the_top_eV": -0.05, "rev-vdW-DF2_prefactor_over_the_top_at_300_°C_per_s": "3.9e+12", "log10_rate_constant_per_s": {"rev-vdW-DF2": [1.2, 3.2, 4.6], "r²SCAN+rVV10": [0.9, 3.0, 4.5], "optB88-vdW": [0.3, 2.5, 4.0], "RPBE": [-0.4, 1.9, 3.5], "range": [1.6, 1.3, 1.1], "range_without_RPBE": [0.9, 0.7, 0.6]}}, "backward": {"rev-vdW-DF2_zero_point_change_to_the_top_eV": -0.02, "rev-vdW-DF2_prefactor_over_the_top_at_300_°C_per_s": "4.8e+12", "log10_rate_constant_per_s": {"rev-vdW-DF2": [5.5, 6.8, 7.7], "r²SCAN+rVV10": [4.4, 5.9, 6.9], "optB88-vdW": [5.7, 6.9, 7.8], "RPBE": [4.9, 6.3, 7.3], "range": [1.3, 1.0, 0.9], "range_without_RPBE": [1.3, 1.0, 0.9]}}}, "in_rev-vdW-DF2": {"apart": {"SiH2OCH(CH2N(CH3)2)(CH3)*": "N to 1 Ni; Si to 2 Ni; H to 1 Ni", "dmap*": "O to 1 Ni and 1 Si; N to 1 Ni", "SiH2*": "Si to 3 Ni and 2 Si; H to 1 Ni"}, "along_the_path": {"before": {"eV_against_the_top_on_the_structures_mesh": -0.09, "parting_O19–Si20_Å": 1.83, "bonded": "N to 1 Ni; O to 1 Si; Si to 3 Ni and 1 Si; H to 1 Ni"}, "top": {"eV_against_the_top_on_the_structures_mesh": 0.0, "parting_O19–Si20_Å": 2.24, "bonded": "N to 1 Ni; O to 1 Si; Si to 3 Ni and 1 Si; H to 1 Ni"}, "after": {"eV_against_the_top_on_the_structures_mesh": -0.46, "parting_O19–Si20_Å": 3.34, "bonded": "N to 1 Ni; O to 1 Ni and 1 Si; Si to 3 Ni and 1 Si; H to 1 Ni"}}, "at_the_top": {"bonds_to_the_slab_Å": {"N10–Ni(s)": [2.12], "O19–Si(s)": [1.78], "Si20–Ni(s)": [2.23, 2.29, 2.48], "Si20–Si(s)": [2.87], "H22–Ni(s)": [1.58]}, "own_bonds_Å": {"C1–C5": 1.52, "C5–C7": 1.54, "C7–N10": 1.51, "N10–C11": 1.48, "N10–C15": 1.48, "C5–O19": 1.47, "O19–Si20": 2.24, "Si20–H21": 1.5, "Si20–H22": 1.71}, "bader_charge_e": -0.31, "bader_charges_e": {"C1": 0.03, "C5": 0.43, "C7": 0.27, "N10": -0.91, "C11": 0.29, "C15": 0.29, "O19": -1.31, "Si20": 1.51}, "work_function_eV": {"clean": 4.95, "with_it": 3.75}, "d_band_centre_of_the_bonded_atoms_when_clean_eV": -1.48, "largest_move_of_a_slab_atom_Å": 0.25, "wavenumbers_cm-1": "116i 62 92 107 136 150 175 204 212 239 251 265 292 298 326 327 410 431 443 487 493 546 572 687 810 821 884 895 961 997 1012 1080 1086 1087 1106 1136 1161 1207 1256 1288 1318 1353 1363 1385 1406 1414 1425 1428 1433 1439 1445 1448 1611 2060 2871 2875 2884 2887 2942 2944 2966 3000 3010 3022 3030 3036", "structure_Å": "C1 0.00 0.00 3.22; H2 -0.89 -0.14 3.85; H3 0.05 1.05 2.90; H4 0.89 -0.23 3.81; C5 -0.07 -0.90 1.99; H6 -0.95 -0.63 1.38; C7 -0.15 -2.41 2.33; H8 0.10 -2.55 3.40; H9 0.59 -2.95 1.74; N10 -1.48 -3.09 2.11; C11 -2.55 -2.38 2.85; H12 -2.30 -2.32 3.93; H13 -3.50 -2.93 2.72; H14 -2.70 -1.37 2.45; C15 -1.36 -4.45 2.67; H16 -0.56 -5.00 2.13; H17 -1.10 -4.41 3.75; H18 -2.30 -5.00 2.53; O19 1.09 -0.61 1.15; Si20 3.28 -0.14 1.19; H21 3.27 -0.60 2.62; H22 2.90 1.47 1.61; Ni(s) -2.15 -3.39 0.12; Si(s) 0.99 -0.03 -0.53; Ni(s) 3.16 -0.38 -1.28; Ni(s) 5.12 -0.87 0.03; Ni(s) 2.67 1.69 0.06"}}, "run_times": ["a search for a fragment's poses with the learned potential PET-MAD (94 atoms): 792 s on 16 vCPUs (Intel Xeon).", "a search for a step's saddles with the learned potential PET-MAD (94 atoms): 1,490 s on 16 vCPUs (AMD EPYC).", "rev-vdW-DF2 search for a saddle and its ends in our DFT code, with the learned potential PET-MAD choosing the steps, 2 runs (94 atoms): 704 to 1,186 s each on 16 vCPUs (AMD EPYC, Intel Xeon).", "rev-vdW-DF2 relaxation of a slab in our DFT code (72 atoms): 23 s on 16 vCPUs (AMD EPYC).", "rev-vdW-DF2 single point on a slab in our DFT code, with a search for lower electronic states, 3 runs (72 to 94 atoms): 17 to 438 s each on 16 vCPUs (AMD EPYC, Intel Xeon).", "r²SCAN+rVV10 single point on a slab in our DFT code, with a search for lower electronic states, 2 runs (72 to 94 atoms): 100 to 200 s each on 16 vCPUs (AMD EPYC, Intel Xeon).", "optB88-vdW single point on a slab in our DFT code, with a search for lower electronic states, 2 runs (72 to 94 atoms): 37 to 63 s each on 16 vCPUs (AMD EPYC).", "RPBE single point on a slab in our DFT code, with a search for lower electronic states, 2 runs (72 to 94 atoms): 30 to 40 s each on 16 vCPUs (AMD EPYC).", "searches for saddles and their ends with a learned potential, and not DFT (94 atoms): 18 s on one shared H100.", "rev-vdW-DF2 force constants of an adsorbate by finite differences in our DFT code, 4 runs (94 atoms): 616 to 1,988 s each on 16 vCPUs (AMD EPYC, Intel Xeon)."]}